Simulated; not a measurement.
{"formula": "PtSbSe", "space_group": "P3m1", "property": "optical response and colour of a metal", "method": {"name": "r²SCAN", "program": "dft", "known_error": "In our tests on 21 metals, its reflectance near 633 nm missed the measured one by 4 percentage points in the median, but by 19 to 28 in copper, TiN and AuAl₂, and in an earlier test by 38 in VN."}, "notes": ["The spectrum is that of independent particles, without local fields or spin–orbit coupling. The free electrons' damping isn't calculated, but taken as 0.1 eV. The transitions between bands are smeared by 0.1 eV, and their lifetimes, which would smooth peaks and dips, are left out.", "A reflectance is a flat surface's at normal incidence, and the colour is that of its mirror reflection in daylight. They and ε are means over polarisations. The film is free-standing and has that mean ε, and the sunlight is AM1.5G. The sphere is far smaller than the wavelength, and a value for a range is a mean over photon energy.", "The lowest plasmon is taken as the first energy at which ε₁ rises through zero with an ε₂ under 2, or under 5 if that zero is sharp. The strongest peak of energy loss can lie far higher. Over 8 eV ε₁ often grazes zero, so the plasmon can be many eV wide, and another zero could have counted. Its energy hasn't been tested against measurement."], "caution": "The crystal's structure or ground state is in some doubt; see the notes after the results.", "values": {"unscreened_plasma_energy_of_free_electrons_eV": 5.55, "least_unscreened_plasma_energy_over_polarisations_eV": 4.89, "polarisation_of_plasmon_and_onset": "across c", "lowest_plasmon_eV": 19.29, "interband_onset_eV": 0.41, "reflectance_percent": {"450 nm": 61, "550 nm": 65, "633 nm": 59, "650 nm": 59}, "permittivity_at_633_nm": {"ε1": 2.1, "ε2": 31}, "interband_ε2": {"0.5 eV": 2.8, "0.75 eV": 26, "1 eV": 24, "1.25 eV": 27, "1.5 eV": 24, "2 eV": 30, "3 eV": 15, "5 eV": 6.2}, "colour_CIELAB": {"L*": 83, "a*": -3, "b*": 1, "C*": 3}, "sunlight_absorbed_by_an_opaque_piece_percent": 39, "daylight_through_a_10_nm_film_percent": 15, "width_of_hyperbolic_range_eV": 0.0, "absorption_of_a_small_sphere_in_water_um2_per_um3": {"400 to 700 nm": 12, "700 to 1350 nm": 4.7}, "mean_interband_ε2_from_800_to_2500_nm": 23}, "structure": {"cell": {"a": 3.916, "c": 4.981}, "sites": [["Pt", "1a", 0, 0, 0], ["Sb", "1b", "1/3", "2/3", 0.2707], ["Se", "1c", "2/3", "1/3", 0.7356]], "relaxed_in": "r²SCAN", "starting_structure": "a calculated one from the Alexandria database"}, "ground_state": {"method": "r²SCAN", "program": "dft", "energy_above_hull_meV_per_atom": 104, "magnetic_order": "none"}, "notes_on_the_results": {"notes": ["The free electrons' plasma energy is 5.55 eV (5.9 across c and 4.9 along c). The plasmon is given for light polarised across c, where the crystal conducts best. That polarisation's ε₁ first rises through zero at 1.47 eV, but with an ε₂ of 27 that is too damped to count as a plasmon. The lowest zero that is sharp, or has little loss, is the plasmon at 19.29 eV.", "Up to 8 eV, the mean ε₂ of the transitions between bands has a local peak of 30 at 2.0 eV. For light polarised across c, the ε₂ of the transitions between bands first reaches 1 at 0.41 eV. A clear window, in which it stays under 1 just above the plasmon, is looked for only where the plasmon lies under 5 eV.", "At 633 nm, by axis, ε is −0.10 + 32i across c and 6.6 + 28i along c. Depending on the polarisation, it reflects 61% across c and 56% along c, a contrast of 6 points by the unrounded values.", "The absorption of a small sphere of it in water has no strong, clear peak between 0.5 and 5 eV, but rises to 80 μm² per μm³ by 5 eV. The sphere's plasmon needs ε₁ near −3.5 and a small ε₂.", "From 0.85 eV to 1.47 eV, ε₁ is negative for one polarisation and positive for another, and that is the widest of several such stretches. But to count as hyperbolic it has to be larger in size than ε₂ in both, and no such range is 0.05 eV wide. Within that stretch it comes nearest at 0.93 eV, where ε is −14 + 36i across c and 6.1 + 14i along c.", "The remaining notes are on the crystal's structure and ground state.", "Another structure of this formula, one from the Materials Project in space group P2_13, lies 82 meV per atom below the crystal."]}, "run_times": {"this_property": ["r²SCAN single point with independent-particle optics (3 atoms, 972 k-points, 50 bands, k·p interpolation between the k-points): 48 s on 4 vCPUs (Intel Xeon)."]}}